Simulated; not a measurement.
{"subject": "Diffusion of one Ag adatom on α-quartz SiO₂(0001) with 9.7 geminal silanols per nm²", "series": ["Adatoms on α-quartz SiO₂(0001) with 9.7 geminal silanols per nm², in which the adatom changes"], "substrate": "The cell has H₂₈O₈₄Si₃₅ and one adatom, in 12.88 × 12.88 Å at 120°, and is 24.8 Å high. The slab was cut from the bulk crystal, with five planes of Si. Its lowest layers are held at the bulk's places, and their cut bonds are capped with OH. Its top was annealed with the learned potential PET-MAD-S 1.6, and r²SCAN+rVV10 then chose among several forms. Its lattice constants are r²SCAN+rVV10's. The clean slab was relaxed in each semilocal method, also from one random shake, which found nothing lower by over 0.02 eV.", "method": {"r²SCAN+rVV10": "Plane-wave PAW in the DFT code, with a cutoff of 570 eV (the middle of a smooth one), 2 × 2 k-points centred on Γ, Gaussian smearing of 0.01 eV extrapolated to zero, and a dipole correction. Spin is collinear, with a free moment. Each site and saddle is converged to 0.03 eV/Å on DFT's own forces, and each saddle's DFT curvature along its path is negative or nearly zero, unless a doubt says otherwise. Forces had an SCF tolerance of 1e-6 eV an atom, which is looser than the default. Each energy had the default, and the program's search for lower electronic states.", "rev-vdW-DF2": "Converged in the same way in the same cell, with a cutoff of 510 eV. Its points began at r²SCAN+rVV10's, and it had no search of its own for other sites or paths.", "PBEsol": "Converged in the same way in the same cell, with a cutoff of 510 eV. Its points began at r²SCAN+rVV10's, and it had no search of its own for other sites or paths.", "HSE06+D3(BJ)": "Single points on r²SCAN+rVV10's structures, at 510 eV, with the search for lower electronic states. D3 has its published weights, under which its coefficients can jump along a path, so the barriers are HSE06's without it. Only each route's highest saddle was repeated.", "search": "The learned potential PET-MAD-S v1.6.0 and then PET-OMat-S v1.0.0, corrected to this case's 551 r²SCAN+rVV10 points, proposed the structures. From 14 unlike places it found 49 sites and traced 71 paths between sites. Exchange with the surface's atoms isn't covered. Every energy here is DFT's, but which sites a saddle joins, and the stability of each point in other directions, rest on that corrected potential. Two uncorrected potentials also relaxed starts on and between the surface's caps. DFT tried 4 proposals of theirs, which gave no site under the lowest until then. Routes that stop at a minimum beneath the surface weren't sought.", "left_out": "The energies have no zero-point or thermal part, and no spin–orbit coupling. The cell is neutral, and the surface has no defects but those named."}, "known_errors": ["Against 87 measured barriers on flat faces, mostly of metals, r²SCAN+rVV10's median error is 26% (0.08 eV), more often too high than too low, which misses our mark of 20%. Between cases that share an adatom or a substrate and differ by over 0.1 eV, it has the right order in 169 of 186 pairs, with a mean error of 47% of the mean difference. The measurements have errors too, and those of different laboratories sometimes differ severalfold. Only 9 of them aren't on metals (Ge(001), Si(001), TiO2(110), graphene), and there the median error is 31% (0.09 eV), or 26% in PBEsol.", "Against 26 measured adsorption energies of metal atoms, nearly all on metals, r²SCAN+rVV10's median error is 26% (0.53 eV; always guessing the measured median gives 15%), and it binds too strongly in 21. That misses our mark of 10%.", "A harder search from other starts, begun on another potential, was made for 19 random cases of this sort (4 slower ones, on the less symmetric faces above all, had not ended, and may do worse). It changed 1 of 18 barriers by over 0.03 eV (+0.12 eV), and 3 more had a value in only one of the searches. Rearranged structures are only met by chance, and it met one over 0.1 eV below the usual search's lowest in 4 of those cases. In one its lowest site was 0.1 eV (3%) lower.", "Thicker or wider slabs of this sort weren't tried with an adatom."], "meanings": "An adsorption energy is from the clean slab and the free atom, and is negative where the atom binds. A barrier for hopping is the highest saddle on the lowest route that was found from the adatom's lowest site to a copy of it, less that site's energy. A structure counts as rearranged, and not as a site, if an atom of the slab has left its place, or if the adatom lies over 2 Å below where it would touch the slab from above (by covalent radii). The capping O isn't counted in that height, so a site may lie between the caps or under them. At a site no such O has come off the slab. Hydrogen isn't counted in that height, and at a site the hydrogens may have turned, and one may have left its atom, by up to 4.2 Å.", "doubts": ["Some of these results are doubtful; see the notes after them."], "energies_eV": {"adsorption energy": {"r²SCAN+rVV10": -0.268, "rev-vdW-DF2": -0.153, "HSE06+D3(BJ)": -0.23}, "adsorption energy in a structure with a surface bond to H opened": {"r²SCAN+rVV10": 0.287, "rev-vdW-DF2": 0.543, "PBEsol": 0.383}}, "not_found": ["r²SCAN+rVV10 has no barrier for hopping in the easiest direction, as its search ended with no route whose site and highest saddle it had both matched to converged ones.", "The adsorption energy isn't given in PBEsol, as it only repeated the leading method's site, and has a lower one of its own."], "agreement_between_methods": ["The adsorption energy spans 0.115 eV among these 3 methods, or 53% of their mean size.", "The adsorption energy in a structure with a surface bond to H opened spans 0.256 eV among these 3 methods, or 63% of their mean size.", "They agree on the sign of each energy that more than one of them gives."], "sites_and_saddles_in_r²SCAN+rVV10": {"lowest site": {"nearest_neighbours_A": "1 H at 2.99, 1 H at 3.06, 2 H at 3.14, 1 O at 3.15, 1 O at 3.32, 1 O at 3.36, 1 O at 3.42, 1 O at 3.48, 1 Si at 3.53, 2 O at 3.53, 1 Si at 3.86", "height_over_the_clean_slab's_outermost_atom_A": 1.75, "most_displaced_atom_of_the_slab_but_any_H_that_keeps_its_bond": "O, by 0.03 Å", "adatom's_Bader_charge_e": 0.06, "adatom's_Hirshfeld_moment_muB": 0.82, "cell's_moment_muB": 1.0, "highest_filled_and_lowest_empty_level_at_the_sampled_k_points_from_the_vacuum_eV": {"r²SCAN+rVV10": [-4.77, -3.57], "HSE06+D3(BJ)": [-4.79, -3.18]}, "atoms_around_the_adatom_A": "Ag 0.00 0.00 0.00; H 0.21 2.43 -1.74; H 2.42 -0.39 -1.84; H -2.22 1.19 -1.87; H 1.13 -2.36 -1.73; O -2.54 -0.58 -1.76; O -0.36 -0.57 -3.25; O 1.16 2.63 -1.75; O -1.80 2.06 -2.05; O 2.08 -2.17 -1.74; Si -1.61 -1.48 -2.77; O 2.83 0.47 -2.05; O -0.88 -2.73 -2.06; Si 2.08 1.72 -2.76; H -3.50 -0.78 -1.76"}, "structure with a surface bond to H opened": {"found": "Apart from the search, by a relaxation that began with the atom inside such a bond. Here one O–H bond has gone from 0.97 to 2.72 Å, with that H 1.59 Å from the adatom. Any other method relaxed this structure.", "nearest_neighbours_A": "1 H at 1.59, 1 O at 2.13, 1 O at 2.23", "height_over_the_clean_slab's_outermost_atom_A": 1.04, "most_displaced_atom_of_the_slab_but_any_H_that_keeps_its_bond": "H, by 2.56 Å, with its neighbours 1 Ag at 1.59 Å", "adatom's_Hirshfeld_moment_muB": 0.5, "atoms_around_the_adatom_A": "Ag 0.00 0.00 0.00; H 0.95 -0.49 1.18; O 1.59 1.00 -1.01; O -1.80 0.29 -1.29; H -2.22 -0.61 -1.30; Si 2.41 0.05 -2.00; O -0.11 -2.26 -2.50; H 1.86 2.58 -1.13; O -2.32 -2.29 -1.09; Si -2.36 1.62 -2.07; O 1.47 -0.36 -3.28; H 2.73 -2.09 -1.13; O 3.16 -1.24 -1.32; O -1.04 2.43 -2.51; Si -1.35 -3.19 -2.06; Si 0.40 -1.44 -3.81"}}, "clean_surface": {"band_edges_on_a_Γ_centred_3x3_mesh_from_the_vacuum_eV": {"r²SCAN+rVV10": [-8.37, -1.91], "HSE06+D3(BJ)": [-9.29, -1.64]}, "the_same_at_the_k_points_of_the_adatom's_runs,_which_can_miss_the_edges": {"r²SCAN+rVV10": [-8.36, -1.91], "HSE06+D3(BJ)": [-9.28, -1.64]}}, "free_atom": {"moment_muB": {"r²SCAN+rVV10": 1.0, "rev-vdW-DF2": 1.0, "PBEsol": 1.0, "HSE06+D3(BJ)": 1.0}}, "notes_on_the_results": {"doubts": ["The search's lowest site opens no bond of the surface's caps. A separate start, with the atom inside one of the surface's bonds to H, ended with one O–H bond open, 0.55 eV higher in r²SCAN+rVV10. That is only a local minimum, and other such structures, which can be far lower, weren't sought.", "The search in r²SCAN+rVV10 stopped at its limit of paths or time, with rival routes untraced, so a barrier may be too high."]}, "run_times": ["r²SCAN+rVV10 relaxation of a clean slab (147 atoms): 150 s on 16 vCPUs (AMD EPYC).", "search for sites and paths on the learned potential PET-MAD-S v1.6.0 (148 atoms): 1,428 s on 16 vCPUs (AMD EPYC).", "r²SCAN+rVV10 single points that steer the search in the DFT code, 63 runs (148 atoms): 75 to 342 s each on 16 vCPUs (AMD EPYC, AMD EPYC 9755, Intel Xeon, Intel Xeon 6975P-C, Intel Xeon Platinum 8488C).", "search for sites and paths on the learned potential PET-OMat-S v1.0.0, corrected to the DFT points so far, 12 runs (148 atoms): 1,061 to 9,567 s each on 16 vCPUs (AMD EPYC, Intel Xeon).", "r²SCAN+rVV10 points that settle a minimum, and its search for lower states, in the DFT code, 5 runs (148 atoms): 469 to 2,708 s each on 16 vCPUs (AMD EPYC, Intel Xeon, Intel Xeon 6975P-C).", "r²SCAN+rVV10 points that settle a saddle, and its search for lower states, in the DFT code, 23 runs (148 atoms): 196 to 18,362 s each on 16 vCPUs (AMD EPYC, AMD EPYC 9755, Intel Xeon, Intel Xeon 6975P-C).", "search for sites between the caps, on the learned potential PET-MAD-S v1.6.0 (148 atoms): 306 s on 16 vCPUs (AMD EPYC).", "search for sites between the caps, on the learned potential PET-OMat-S v1.0.0 (148 atoms): 182 s on 16 vCPUs (AMD EPYC).", "r²SCAN+rVV10 single points that steer the search in the DFT code, 35 runs (148 atoms): 10 to 23 s each on one H100.", "r²SCAN+rVV10 points that settle a minimum, and its search for lower states, in the DFT code, 6 runs (148 atoms): 63 to 128 s each on one H100.", "r²SCAN+rVV10 points that settle a saddle, and its search for lower states, in the DFT code, 14 runs (148 atoms): 39 to 209 s each on one H100.", "r²SCAN+rVV10 single point of a clean slab, with the search for lower states, in the DFT code (147 atoms): 100 s on 16 vCPUs (AMD EPYC).", "r²SCAN+rVV10 states of a free atom in the DFT code (1 atoms): 38 s on 8 vCPUs (AMD EPYC).", "r²SCAN+rVV10 single point of a clean slab, for its band edges, in the DFT code (147 atoms): 8 s on one H200.", "rev-vdW-DF2 relaxation of a clean slab, 2 runs (147 atoms): 79 to 175 s each on 16 vCPUs (AMD EPYC).", "rev-vdW-DF2 points that settle a minimum, and its search for lower states, in the DFT code, 2 runs (148 atoms): 63 to 76 s each on one H100.", "PBEsol relaxation of a clean slab, 2 runs (147 atoms): 68 to 172 s each on 16 vCPUs (AMD EPYC).", "PBEsol points that settle a minimum, and its search for lower states, in the DFT code, 2 runs (148 atoms): 38 to 45 s each on one H100.", "rev-vdW-DF2 single point of a clean slab, with the search for lower states, in the DFT code (147 atoms): 112 s on 16 vCPUs (AMD EPYC).", "rev-vdW-DF2 states of a free atom in the DFT code (1 atoms): 23 s on 8 vCPUs (AMD EPYC).", "PBEsol single point of a clean slab, with the search for lower states, in the DFT code (147 atoms): 172 s on 16 vCPUs (AMD EPYC).", "PBEsol states of a free atom in the DFT code (1 atoms): 12 s on 8 vCPUs (AMD EPYC).", "HSE06+D3(BJ) single point of a clean slab, with the search for lower states, in the DFT code (147 atoms): 44 s on one H100.", "HSE06+D3(BJ) states of a free atom in the DFT code (1 atoms): 24 s on 8 vCPUs (AMD EPYC).", "HSE06+D3(BJ) single point of a clean slab, for its band edges, in the DFT code (147 atoms): 13 s on one H100.", "HSE06+D3(BJ) single points, with the search for lower states, in the DFT code (148 atoms): 39 s on one H100."]}